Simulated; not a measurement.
{"formula": "Y3Ag2Al7", "space_group": "R-3m", "property": "vacancy", "of": {"defect": "Y vacancy", "site": ["Y", "6c", 0, 0, 0.1423], "charge": 0}, "method": {"name": "r²SCAN supercell, relaxed in a fixed cell", "program": "dft", "known_error": "In 25 pure metals the vacancy's energy was 0.3 eV from the measured one on average and up to 1.1 eV off; no alloy or metallic compound was checked, and of magnetic compounds only two oxides, whose O vacancies were 0.3 and 0.9 eV too high."}, "notes": ["It is in a supercell of 48 atoms that repeats every 10.8 Å.", "In the compound the chemical potential of Y is at most its element's, and wherever it is lower, the vacancy costs less by as much.", "An element's sites are numbered in the order in which the structure lists them."], "structure": {"cell": {"a": 5.536, "c": 26.249}, "sites": [["Y", "3a", 0, 0, 0], ["Y", "6c", 0, 0, 0.1423], ["Ag", "6c", 0, 0, 0.3356], ["Al", "3b", 0, 0, 0.5], ["Al", "18h", 0.1631, 0.8369, 0.2501]], "relaxed_in": "r²SCAN", "starting_structure": "a calculated one from the Materials Cloud three-dimensional crystals database, as copied in the data set Massive Atomic Diversity"}, "values": {"formation_energy_with_its_atom_put_in_its_element_eV": 3.04, "the_same_with_no_atom_moved_eV": 3.22, "element_as": "hcp Y (space group P6_3/mmc, ferromagnetic in r²SCAN, unlike the real metal; the moments lower that metal by about 40 meV per Y atom)", "change_of_net_moment_muB": 0.0}, "ground_state": {"method": "r²SCAN", "program": "dft", "energy_above_hull_meV_per_atom": 0, "magnetic_order": "none"}, "notes_on_the_results": {"notes": ["Of the sites that DFT relaxed, the cheapest is Y2. The energy with no atom moved is rough, since it adds the gain by relaxing as found on the relaxation's coarser k-points.", "Relaxing moves the nearest atoms: 12 Al by 0.02 Å outwards on average; 4 Y by 0.13 Å inwards on average.", "The final run's finer k-points raised the vacancy's energy by 0.21 eV, which is included. A learned potential (PET-OMat) gave DFT its first guesses, and found no other low minimum by pushing the atoms around this vacancy. Also relaxed: Y1, 0.24 eV higher (its largest move is Ag's 0.13 Å). That comparison is only on the relaxation's coarser k-points."]}, "run_times": {"this_property": ["The learned potential PET-OMat, relaxations of a supercell with a vacancy (47 atoms, 2 defect positions): 36 s on 16 vCPUs (AMD EPYC).", "r²SCAN relaxation in a fixed cell, 3 runs (16 k-points): from 12 s (47 atoms, 4 steps) to 18 s (48 atoms, 5 steps) on 16 vCPUs (AMD EPYC), summing to 46 s.", "r²SCAN single point, 6 runs: from 12 s (12 atoms, 784 k-points) to 82 s (47 atoms, 196 k-points) on 16 vCPUs (AMD EPYC), summing to 3.0 min.", "r²SCAN single point, 3 runs: from 7 s (12 atoms, 64 k-points) to 28 s (47 atoms, 16 k-points) on 4 vCPUs (AMD EPYC), summing to 60 s.", "Together these used 74 vCPU-minutes.", "Its runs, timed or not, include those on the perfect crystal, but not any shared ones behind its element's energy."]}}